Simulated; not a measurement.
{"series": "IrCp(CO)* → Ir(Cp)* + CO* (Cp is cyclopentadienyl, C5H5), on the clean faces of conductors", "what_changes": "the face", "about": "These values are gathered from the members' own records, and the series may have further members that aren't given here. A pair of members is compared in the methods that have both. The methods disagree on it if two put it in opposite orders, each by more than any stated margin, and it's otherwise too close to tell if one is within that margin. Signs are counted likewise. A percentage is null where the mean size is within the margin. Agreement between methods doesn't show that they're right.", "quantities": [{"quantity": "the reaction's energy, in eV", "methods_and_checks": ["Plane-wave PAW DFT. rev-vdW-DF2 made the structures and vibrations, from starts that learned potentials proposed, and r²SCAN+rVV10, optB88-vdW and RPBE are single points on those structures. optB88-vdW is close kin to rev-vdW-DF2, so their agreement shows little, and RPBE has no dispersion, so it binds large fragments too weakly. A star marks what is adsorbed. Each fragment is alone in its cell on a clean face, where a film that grows is crowded and rough. Energies are electronic, with no zero-point energy unless they say so. Against 9 binding energies of H, O and small molecules on Ru, Rh and Ir, derived from measurements, the mean absolute error was 0.33 eV (29% of the mean size) in rev-vdW-DF2, 0.49 (43%) in r²SCAN+rVV10, 0.33 (29%) in optB88-vdW and 0.29 (25%) in RPBE. In rev-vdW-DF2, all of them were too strong. RPBE's error is mostly that of NH₃ and two alkanes, which it binds too weakly or not at all. In rev-vdW-DF2, 7 differences between them of over 0.2 eV (0.61 on average) were 25% off, and 100% had the right sign. So rev-vdW-DF2 missed our pass mark (0.2 eV and 25%, with differences under 50% off and 85% right in sign). Trends between faces are barely tested. No measured case had a halogen, a precursor or a large ligand, or was on Mo or a compound. In all 26 whole reactions that were checked against tabulated enthalpies (of metal halides, carbonyls and RuO₄), all four methods put the way from the gaseous precursor to the film too far uphill, by a mean 1.6 to 1.9 eV a molecule (47% to 57% of the mean size). Their spread doesn't show this error, and how it's shared among the steps is unknown."], "members": [{"member": "Ir(100)", "note": "IrCp(CO)* has a ring that lies on the slab, and holds its Ir by only one carbon, so it's well on the way to splitting.", "rev-vdW-DF2": -0.32, "r²SCAN+rVV10": -0.38, "optB88-vdW": -0.41, "RPBE": -0.95}, {"member": "Ir(111)", "rev-vdW-DF2": -0.37, "r²SCAN+rVV10": -0.42, "optB88-vdW": -0.39, "RPBE": -0.55}, {"member": "Ir(211)", "note": "IrCp(CO)* has a ring that lies on the slab, and holds its Ir by only one carbon, so it's well on the way to splitting.", "rev-vdW-DF2": -0.41, "r²SCAN+rVV10": -0.42, "optB88-vdW": -0.46, "RPBE": -0.67}, {"member": "IrAl(110)", "rev-vdW-DF2": -0.34, "r²SCAN+rVV10": -0.4, "optB88-vdW": -0.34, "RPBE": -0.52}, {"member": "IrSi(011)", "rev-vdW-DF2": -0.46, "r²SCAN+rVV10": -0.66, "optB88-vdW": -0.45, "RPBE": -1.1}], "agreement": {"margin": 0.05, "all methods but RPBE": {"on_each_member's_sign": {"agree": 5, "disagree": 0}, "on_each_pair's_order": {"agree": 2, "disagree": 0, "too_close_to_tell": 8}}, "all methods": {"on_each_member's_sign": {"agree": 5, "disagree": 0}, "on_each_pair's_order": {"agree": 2, "disagree": 1, "too_close_to_tell": 7}}, "r²SCAN+rVV10 against rev-vdW-DF2": {"on_each_member's_sign": {"agree": 5, "disagree": 0}, "on_each_pair's_order": {"agree": 3, "disagree": 0, "too_close_to_tell": 7}, "mean_difference": -0.076, "mean_absolute_difference_as_percent_of_the_mean_size": 20.0, "mean_absolute_difference_in_changes_between_members_as_percent_of_their_mean_size": 111.4}, "optB88-vdW against rev-vdW-DF2": {"on_each_member's_sign": {"agree": 5, "disagree": 0}, "on_each_pair's_order": {"agree": 3, "disagree": 0, "too_close_to_tell": 7}, "mean_difference": -0.03, "mean_absolute_difference_as_percent_of_the_mean_size": 8.9, "mean_absolute_difference_in_changes_between_members_as_percent_of_their_mean_size": 71.4}, "RPBE against rev-vdW-DF2": {"on_each_member's_sign": {"agree": 5, "disagree": 0}, "on_each_pair's_order": {"agree": 4, "disagree": 1, "too_close_to_tell": 5}, "mean_difference": -0.378, "mean_absolute_difference_as_percent_of_the_mean_size": 99.5, "mean_absolute_difference_in_changes_between_members_as_percent_of_their_mean_size": 391.4}}}, {"quantity": "the barrier, as the rise from the reactants to the highest of them, the top and the products, in eV", "methods_and_checks": ["Plane-wave PAW DFT. rev-vdW-DF2 made the structures and vibrations, from starts that learned potentials proposed, and r²SCAN+rVV10, optB88-vdW and RPBE are single points on those structures. optB88-vdW is close kin to rev-vdW-DF2, so their agreement shows little, and RPBE has no dispersion, so it binds large fragments too weakly. A star marks what is adsorbed. Each fragment is alone in its cell on a clean face, where a film that grows is crowded and rough. Energies are electronic, with no zero-point energy unless they say so. Against 15 barriers of small molecules on Ru, Rh, Ir and NiAl, derived from measurements (three are those of functionals that match molecular beams, one of them RPBE), the mean absolute error was 0.41 eV (46% of the mean size) in rev-vdW-DF2, 0.50 (55%) in r²SCAN+rVV10, 0.35 (39%) in optB88-vdW and 0.16 (18%) in RPBE. On average rev-vdW-DF2 put the 7 from the gas 0.56 eV (77%) too low, the 5 splittings on the surface 0.29 eV (31%) too low and the 3 recombinations 0.28 eV (22%) too high. In rev-vdW-DF2, 29 differences between them of over 0.2 eV (0.87 on average) were 58% off, and 86% had the right sign. So rev-vdW-DF2 missed our pass mark (0.2 eV and 25%, with differences under 50% off and 85% right in sign). RPBE met it. Trends between faces are barely tested. No measured case had a halogen, a precursor or a large ligand, or was on Mo or a silicide. In all 26 whole reactions that were checked against tabulated enthalpies (of metal halides, carbonyls and RuO₄), all four methods put the way from the gaseous precursor to the film too far uphill, by a mean 1.6 to 1.9 eV a molecule (47% to 57% of the mean size). Their spread doesn't show this error, and how it's shared among the steps is unknown."]}]}